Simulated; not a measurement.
{"formula": "PuIn", "space_group": "P4/mmm", "property": "a calculation that gave no result", "of": {"calculation": "a search for hops corrected by DFT", "settings": {"ion": "In", "by": "interstitial", "directions": 1}}, "method": {"name": "a search for hops corrected by DFT, for the crystal as relaxed in r²SCAN", "program": "UPET 0.3.1, and the DFT code"}, "notes": ["The remaining notes are on the crystal's structure and ground state.", "A partly filled 5f shell has several states in r²SCAN, and a calculation can end in one that is up to 0.1 eV per atom above the lowest, with another gap and another ranking of the magnetic orders. In our tests, r²SCAN's volumes for metals with moments on plutonium ran from 6% too small to 10% too large.", "The ground state's moments on plutonium are the spins alone, without the orbital moments that spin–orbit coupling brings. The real moments on plutonium, and their order, may be quite different, and in many such metals they vanish.", "DFT can miss strong correlation in the 5f bands of plutonium, so the real states at the Fermi level may be quite different.", "r²SCAN can give a metal moments that are too large, or that the real one lacks, and can choose the wrong order."], "structure": {"cell": {"a": 3.256, "c": 4.898}, "sites": [["Pu", "1a", 0, 0, 0], ["In", "1d", 0.5, 0.5, 0.5]], "relaxed_in": "r²SCAN", "starting_structure": "a calculated one from the Materials Project"}, "ground_state": {"method": "r²SCAN", "program": "dft", "energy_above_hull_meV_per_atom": 5, "magnetic_order": "antiferromagnetic"}, "notes_on_the_results": {"notes": ["No barrier is given for interstitial In, since a calculation of the supercell couldn't be completed. The search ran in the learned potential PET-OMat, in a supercell of 64 atoms that repeats every 13.0 Å, with the crystal's lattice held. The interstitial and its saddles were then relaxed again in a cell of 320 atoms (19.6 Å), whose energies are given. The interstitial can rest in several forms. The lowest turned up only along one of the paths, and is at (0.00, 0.00, 0.32), with 4 In at 2.80 Å and 2 Pu at 2.85 to 3.31 Å (1 atom of Pu has moved 1.3 Å). Form A, which is 0.09 eV higher, is a pair of In atoms 2.61 Å apart that share one In site. Form B, which is 0.09 eV higher, is at (0.00, 0.00, 0.50), with 4 In at 2.72 to 2.79 Å and 2 Pu at 2.94 Å. Form C, which is 0.61 eV higher, is at (0.50, 0.50, 0.00), with 2 In at 2.70 Å and 4 Pu at 2.89 to 2.94 Å. Energies are counted from the interstitial's lowest form. The interstitial's lowest hops are one from form A to form B, in which 2 atoms move together, by 1.31 and 0.98 Å, with its saddle at 0.19 eV; one from form B to form B, of 3.26 Å along a, at 0.72 eV (0.92 in the smaller cell); one from form B to form B, in which 2 atoms move together, by 2.33 and 2.20 Å, at 0.72 eV (0.92 in the smaller cell); one from form A to form A, in which the interstitial only turns in place, 2 atoms moving by 1.85 and 1.84 Å, at 0.72 eV (0.92 in the smaller cell); one from form A to form B, in which 2 atoms move together, by 2.54 and 1.30 Å, at 0.72 eV (0.91 in the smaller cell). Of 20 candidate hops, 14 were followed to a saddle, and 2 of those proved to be several hops in a row. The search dropped 5 of the 20 beforehand, for lying over about 5 eV halfway or for sliding to another resting place. As the potential relaxes them, without DFT, the hops that it followed to a saddle cross the crystal in the ab plane at 0.19 eV. That figure doesn't count as a value. Every barrier, place, length and energy here, but the perfect crystal's, comes from structures that the learned potential relaxed and DFT didn't. In the supercell the potential has 0.12 eV for the saddle that limits its own easiest path, and on the same structures, with no atom moved, a second potential, MACE-MPA-0, has 0.12 eV."]}, "run_times": {"this_calculation": ["The learned potential PET-OMat, relaxations and nudged elastic bands for an interstitial's hops, then single points of the smaller cell in MACE-MPA-0 (65 atoms, at least 14 paths, minima and saddles relaxed again with 321 atoms): 9.3 min on 16 vCPUs (Intel Xeon).", "The learned potential PET-OMat, finite-difference Hessian to precondition DFT's steps, 4 runs (65 atoms): 31 to 33 s each on 4 vCPUs (AMD EPYC), summing to 2.1 min.", "r²SCAN single point, with its SCF unconverged, 3 runs (65 atoms, 75 k-points, spin-polarised): 58 min to 4.6 h each on 32 vCPUs (AMD EPYC), summing to 7.7 h.", "r²SCAN single point, with its SCF unconverged, 2 runs (65 atoms, 75 k-points, spin-polarised): 62 to 67 min each on 16 vCPUs (AMD EPYC).", "r²SCAN single point, out of memory, 2 runs (65 atoms, 75 k-points, spin-polarised): 3 to 5 s each on 32 vCPUs.", "r²SCAN single point, unfinished, 2 runs (65 atoms, 75 k-points, spin-polarised): 5.0 h each on 32 vCPUs.", "r²SCAN single point, 2 runs (65 atoms, 75 k-points, spin-polarised): 4.3 to 4.6 h each on 32 vCPUs (Intel Xeon).", "Together these used 887 vCPU-hours."]}}